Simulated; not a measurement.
{"formula": "Zr3Zn3Al2", "space_group": "Cmcm", "property": "plasma frequency and Fermi velocity", "method": {"name": "r²SCAN", "program": "The DFT code and BoltzTraP2 26.3.1", "known_error": "In our tests on 28 metals, its plasma frequencies missed the measured ones by 13% in the median and were mostly too high, most of all in the magnets Fe and FeSn, at 1.7 and 2.6 times the measured."}, "notes": ["BoltzTraP2 interpolated the bands from 2354 irreducible k-points. The sums over the Fermi surface are at 300 K, without spin–orbit coupling. The plasma frequency is Drude's, unscreened. All electrons are taken to have one mean free path λ, which isn't calculated. Correlations that make electrons heavier are left out."], "values": {"plasma_frequency_eV": 2.35, "rms_fermi_velocity_1e5_m_per_s": 2.5, "resistivity_times_mean_free_path_1e-16_ohm_m2": 24.9, "lowest_plasma_frequency_eV": 2.0, "highest_plasma_frequency_eV": 2.53, "resistivity_times_mean_free_path_along_best_axis_1e-16_ohm_m2": 20.4, "resistivity_times_mean_free_path_along_worst_axis_1e-16_ohm_m2": 33.4}, "structure": {"cell": {"a": 4.064, "b": 10.345, "c": 13.627}, "sites": [["Zr", "4c", 0, 0.1445, 0.25], ["Zr", "8f", 0, 0.4304, 0.121], ["Zn", "4c", 0, 0.8563, 0.25], ["Zn", "8f", 0, 0.1049, 0.0401], ["Al", "8f", 0, 0.283, 0.596]], "relaxed_in": "r²SCAN", "starting_structure": "a calculated one from the Alexandria database"}, "ground_state": {"method": "r²SCAN", "program": "dft", "energy_above_hull_meV_per_atom": 52, "magnetic_order": "none"}, "notes_on_the_results": {"notes": ["The plasma frequency is 2.53 eV along c, 2.48 along a and 2.00 along b, with a root mean square of 2.35. On their own k-mesh, these sums have 0.60 states per eV and atom at the Fermi level.", "The resistivity times λ is 20.4 × 10⁻¹⁶ Ω m² along c, 24.1 along a and 33.4 along b, with a harmonic mean of 24.9."]}, "run_times": {"this_property": ["r²SCAN single point with band energies, 10 runs (16 atoms, 160 k-points): from 10 s (bands at 60 k-points) to 54 s (bands at 1,177 k-points) on 16 vCPUs (AMD EPYC), summing to 5.1 min.", "BoltzTraP2, band interpolation and Boltzmann transport, 5 runs (16 atoms, 12 bands): from 3 s (60 irreducible k-points) to 40 s (2,354 irreducible k-points) on 4 vCPUs (Intel Xeon), summing to 58 s.", "Together these used 85 vCPU-minutes."]}}